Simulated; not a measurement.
{"formula": "NaAg2RhCl8", "space_group": "P-1", "property": "effective masses", "method": {"name": "r²SCAN+rVV10 without spin–orbit coupling or phonons, as the bare bands' conductivity masses, averaged over each edge's carriers at 300 K", "program": "The DFT code and BoltzTraP2 26.3.1"}, "notes": ["A carrier's mass is the harmonic mean over directions.", "The distance to the next band is the least at one k-point, among the states within 0.1 eV of the edge.", "The moments are held in their order, which a real crystal may have lost at 300 K. Another order, even of nearly the same energy, can halve or double a heavy mass.", "Coordinates of k are in the reciprocal axes of the conventional cell.", "The remaining notes are on the crystal's structure and ground state.", "Without a U, the gap in r²SCAN+rVV10 of a compound with moments on an open d shell can be several times too narrow.", "r²SCAN+rVV10 can choose the wrong magnetic order, or give one to a crystal that really has none."], "caution": "Some of these results are doubtful; see the notes after them.", "values": {"electron_mass_mₑ": 5.3, "electron_masses_by_direction_mₑ": {"at 22° from [111]": 2.7, "at 14° from [10−1]": 9.9, "at 17° from [1−11]": 10}, "electron_mass_within_layers_mₑ": 6.5, "electron_density_of_states_mass_mₑ": 8.3, "effective_density_of_conduction_states_at_300_K_per_cm3": 6e+20, "conduction_bottom_at": "near k = (0.11, 0.26, 0.25)", "distance_to_the_next_conduction_band_of_its_spin_eV": 1.53, "hole_mass_mₑ": 2.9, "hole_masses_by_direction_mₑ": {"at 14° from [110]": 2.0, "at 5° from [1−11]": 2.5, "at 14° from [1−1−1]": 6.5}, "hole_mass_within_layers_mₑ": 3.0, "hole_density_of_states_mass_mₑ": 4.3, "effective_density_of_valence_states_at_300_K_per_cm3": 2.2e+20, "valence_top_at": "near k = (0.19, −0.19, 0)", "distance_to_the_next_valence_band_of_its_spin_eV": 0.1}, "structure": {"cell": {"a": 5.915, "b": 6.359, "c": 7.751, "alpha": 92.56, "beta": 93.21, "gamma": 108.54}, "sites": [["Na", "1a", 0, 0, 0], ["Ag", "2i", 0.0025, 0.4885, 0.7516], ["Rh", "1b", 0, 0, 0.5], ["Cl", "2i", 0.2255, 0.2388, 0.306], ["Cl", "2i", 0.2467, 0.224, 0.7318], ["Cl", "2i", 0.2467, 0.7776, 0.4799], ["Cl", "2i", 0.2714, 0.7251, 0.9786]], "relaxed_in": "r²SCAN+rVV10", "starting_structure": "a calculated one from the Alexandria database"}, "ground_state": {"method": "r²SCAN+rVV10", "program": "dft", "energy_above_hull_meV_per_atom": 18, "magnetic_order": "antiferromagnetic"}, "notes_on_the_results": {"notes": ["HSE06 puts the conduction bottom at zone-boundary point k = (0, 0.5, −0.5), so the electrons' masses may differ from these.", "The gap of these bands, 0.39 eV, is well under HSE06's, 1.38, so their edges may be other states than the real ones, or have other shapes."], "on_the_method": {"known_error": "We have no test on magnets or on bands as narrow as its electrons', whose masses depend strongly on the functional, and whose real carriers often hop as small polarons."}}, "run_times": {"this_property": ["r²SCAN+rVV10 single point with band energies, 6 runs (12 atoms, 168 k-points, spin-polarised): from 38 s (bands at 2 k-points) to 97 s (bands at 320 k-points) on 16 vCPUs, summing to 6.5 min.", "BoltzTraP2, band interpolation and Boltzmann transport (12 atoms, 10 bands, 578 irreducible k-points): 9 s on 4 vCPUs (AMD EPYC).", "Together these used 1.8 vCPU-hours."]}}